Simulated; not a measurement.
{"formula": "Ce7Pt3", "space_group": "P6_3mc", "property": "altermagnetism and spin splitting", "method": {"name": "r²SCAN", "program": "The DFT code and BoltzTraP2 26.3.1", "known_error": "Its classing of a given order agreed with a second analysis for all 137 antiferromagnets in our tests, and r²SCAN overstated the largest splitting by 40% in the one metal that we set against photoemission (Yang et al., arXiv:2405.12575)."}, "notes": ["The remaining notes are on the crystal's structure and ground state.", "r²SCAN leaves the 4f electron of trivalent Ce at the Fermi level, which can make an insulator a metal. A partly filled 4f shell has several states in r²SCAN, and a calculation can end in one that is up to 0.1 eV per atom above the lowest.", "r²SCAN can give a metal moments that are too large, or that the real one lacks, and can choose the wrong order."], "caution": "The crystal's structure or ground state is in some doubt; see the notes after the results.", "values": {"is_altermagnet": true, "largest_spin_moment_within_a_sphere_μB": 1.02, "wave_type": "d", "mean_splitting_in_the_top_1_eV_of_filled_states_eV": 0.018, "mean_splitting_in_the_bottom_1_eV_of_empty_states_eV": 0.01, "largest_splitting_in_those_filled_states_eV": 0.151, "largest_spin_polarisation_of_a_current_percent": 7, "is_clearly_below_other_sorts_of_order": false, "best_other_order_less_best_altermagnet_meV_per_magnetic_atom": 2.0}, "structure": {"cell": {"a": 10.162, "c": 6.37}, "sites": [["Ce", "2b", "1/3", "2/3", 0], ["Ce", "6c", 0.1277, 0.8723, 0.2089], ["Ce", "6c", 0.463, 0.537, 0.5018], ["Pt", "6c", 0.1893, 0.8107, 0.7559]], "relaxed_in": "r²SCAN", "starting_structure": "a calculated one from the Materials Project"}, "ground_state": {"method": "r²SCAN", "program": "dft", "energy_above_hull_meV_per_atom": 0, "magnetic_order": "antiferromagnetic", "kind_of_order_is_decided_in_this_method": false}, "notes_on_the_results": {"notes": ["In the calculated order, spins are opposed in 1/3 of the Ce3–Ce3 pairs at 3.44 Å and in 2/3 of the Ce1–Ce3 pairs at 3.59 Å. An element's sites are numbered as they come in the structure. The real crystal's pattern can be another.", "It is an altermagnet, of d-wave type. No translation or inversion takes one spin's atoms to the other's, but a glide reflection does. So the two spins' bands are split, with a sign that changes across two surfaces through Γ. Of the orders that were searched, the best that isn't an altermagnet lies within 4 meV per Ce of it, which is too close to rank. That compares the best order of each sort on the structure and k-points of the search's rougher runs, and so leaves out what each gains by relaxing. The two oppose about the same shares of the near pairs of spins, so a list of orders by those shares may show them as one. An order that alternates from cell to cell is no altermagnet. For each of the 5 distinct ways to double the cell, the one that is most like this order was also run, with no atom moved from this order's own relaxed structure. The lowest of those, which alternates across the (101) planes, lies 5.2 meV per Ce higher. The energy that is given for the best other order counts the lowest of the doubled cells too.", "The splittings leave out spin–orbit coupling, and are between each band and the same band of the other spin at its k-point. A mean splitting is over a mesh of 251 k-points that is skewed to keep off the planes where symmetry allows no splitting. The largest splitting found in the top 1 eV of the filled states is 0.15 eV, between −1.01 and −0.86 eV from the Fermi level, at a point near k = (0.33, 0, 0.12). Bands are paired in order of energy, which understates a splitting where they cross. By BoltzTraP2, at 300 K and with one relaxation time for both spins, a current is polarised by up to 7%, one way roughly along [0 2 −3] and the other way roughly along [2 0 −3]. Here k is in the reciprocal axes of the conventional cell.", "The remaining notes are on the crystal's structure and ground state.", "Learned potentials relaxed some other structures of this formula and put them higher, and DFT didn't calculate them, so one may still be lower.", "The magnetic order is undecided, since the lowest states are too close to rank with confidence.", "In its magnetic order, a distortion strains the crystal by up to 0.3% and shifts atoms by up to 0.05 Å, which is averaged out in the structure that is given."]}, "run_times": {"this_property": ["r²SCAN single point with band energies (20 atoms, 288 k-points, bands at 125 k-points, spin-polarised): 16 min on 16 vCPUs (AMD EPYC).", "BoltzTraP2, band interpolation and Boltzmann transport for one spin (20 atoms, 27 bands, 194 irreducible k-points): 2 s on 16 vCPUs (AMD EPYC).", "r²SCAN single point, 6 runs (spin-polarised): from 5.1 min (20 atoms, 96 k-points) to 31 min (40 atoms, 48 k-points) on 16 vCPUs, summing to 97 min.", "Together these used 30 vCPU-hours."]}}